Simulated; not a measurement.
{"formula": "Cu4HfS4", "space_group": "I-42m", "property": "Raman spectrum", "method": {"name": "harmonic modes at Γ, from force constants, Born charges and Raman tensors by perturbation theory in r²SCAN, with Placzek's formula for a powder's areas at 532 nm and 300 K, off resonance", "program": "The DFT code, with our own scripts for the modes, their symmetries and their areas", "known_error": "In our tests on 40 insulators, half of 110 measured Raman lines were met within 1.4%, and nine in ten within 7%; the line of largest area was the one that is measured strongest in 8 of 10 crystals (whose spectra we took from memory), and no efficiency was set against a measured one."}, "notes": ["Strongest means of largest area. Widths aren't calculated, and a narrow line may stand taller.", "Only a few kinds of bond are examined in naming a mode's motion, so it may also stretch others.", "Polar modes are given at their transverse frequencies, with only the Raman area that is scattered within about 15 cm⁻¹ of those. Their longitudinal and oblique waves scatter at other frequencies, and are left out of the lines, the total and the shares.", "Copper's filled 3d levels lie too high in r²SCAN, which often makes the gap far too narrow, so the electrons' response may be several times too large.", "Stability away from Γ wasn't calculated.", "The values leave out spin–orbit coupling.", "The remaining notes are on the crystal's structure and ground state.", "r²SCAN puts Cu's and Ag's filled d levels too high, so such a compound's gap is typically 0.6 to 1.1 eV too narrow, and can close."], "caution": "Some of these results are doubtful; see the notes after them.", "structure": {"cell": {"a": 5.525, "c": 10.73}, "sites": [["Cu", "4c", 0, 0.5, 0], ["Cu", "4e", 0, 0, 0.2596], ["Hf", "2a", 0, 0, 0], ["S", "8i", 0.2501, 0.2501, 0.3724]], "relaxed_in": "r²SCAN", "starting_structure": "a calculated one from the Alexandria database"}, "values": {"lines_allowed_by_symmetry": 15, "strongest_line_cm-1": 419, "strongest_line_percent_of_area": 35, "strongest_line_efficiency_1e-9_per_cm_per_sr": 2800, "total_efficiency_1e-9_per_cm_per_sr": 8200, "lines": [{"frequency_cm-1": 64, "symmetry": "E", "area_percent_of_strongest": "<1", "kinetic_energy_and_motion": "Cu 92%"}, {"frequency_cm-1": 89, "symmetry": "B2", "area_percent_of_strongest": 3, "kinetic_energy_and_motion": "Cu 70%, Hf 25%"}, {"frequency_cm-1": 92, "symmetry": "E", "area_percent_of_strongest": 14, "kinetic_energy_and_motion": "Cu 73%, Hf 26%"}, {"frequency_cm-1": 122, "symmetry": "E", "area_percent_of_strongest": 53, "kinetic_energy_and_motion": "Cu 96%"}, {"frequency_cm-1": 123, "symmetry": "A1", "area_percent_of_strongest": 10, "kinetic_energy_and_motion": "Cu 96%"}, {"frequency_cm-1": 157, "symmetry": "B2", "area_percent_of_strongest": 31, "kinetic_energy_and_motion": "Cu 68%, Hf 24%"}, {"frequency_cm-1": 178, "symmetry": "E", "area_percent_of_strongest": 13, "kinetic_energy_and_motion": "Cu 59%, Hf 27%"}, {"frequency_cm-1": 198, "symmetry": "B2", "area_percent_of_strongest": 3, "kinetic_energy_and_motion": "S 76%, Cu 16%; stretches Cu–S"}, {"frequency_cm-1": 199, "symmetry": "E", "area_percent_of_strongest": 6, "kinetic_energy_and_motion": "S 81%, Cu 19%; stretches Cu–S"}, {"frequency_cm-1": 206, "symmetry": "E", "area_percent_of_strongest": 6, "kinetic_energy_and_motion": "S 86%; stretches Cu–S"}, {"frequency_cm-1": 231, "symmetry": "B1", "area_percent_of_strongest": 12, "kinetic_energy_and_motion": "S 100%; stretches Cu–S"}, {"frequency_cm-1": 234, "symmetry": "A1", "area_percent_of_strongest": 14, "kinetic_energy_and_motion": "S 97%; stretches Cu–S"}, {"frequency_cm-1": 405, "symmetry": "E", "area_percent_of_strongest": 16, "kinetic_energy_and_motion": "S 86%; stretches Hf–S and Cu–S"}, {"frequency_cm-1": 408, "symmetry": "B2", "area_percent_of_strongest": 8, "kinetic_energy_and_motion": "S 88%; stretches Hf–S and Cu–S"}, {"frequency_cm-1": 419, "symmetry": "A1", "area_percent_of_strongest": 100, "kinetic_energy_and_motion": "S 99%; stretches Cu–S and Hf–S"}], "optical_modes_by_where_symmetry_allows_them": {"Raman": "3A1 + B1", "Raman and infrared": "4B2 + 7E", "neither Raman nor infrared": "2A2"}, "mean_electronic_permittivity": 7.66}, "ground_state": {"method": "r²SCAN", "program": "dft", "energy_above_hull_meV_per_atom": 57, "magnetic_order": "none"}, "notes_on_the_results": {"notes": ["In the vibration at 419 cm⁻¹, with the largest move of an atom taken as 0.1 Å, the first-order changes of length include −0.03 to +0.10 Å for Cu–S (2.30 to 2.41 Å long, and changing most at 2.30) and −0.10 Å for Hf–S (2.38 Å long).", "For the three strongest lines, the sites with at least 15% of the kinetic energy are: S (99%) in the A1 line at 419 cm⁻¹; Cu2 (83%) in the E line at 122 cm⁻¹; Cu2 (68%) and Hf (24%) in the B2 line at 157 cm⁻¹. An element's sites are numbered in the structure's order.", "With a least direct gap of only 1.97 eV in r²SCAN, the Raman strengths are rough, and in our test a gap of 1.2 eV gave ZnO the wrong strongest line. They grow fast as a gap narrows, so any error in the gap shows in them, and a laser of 2.33 eV that is near the real gap, or above it, gives other strengths, by resonance."]}, "run_times": {"this_property": ["r²SCAN DFPT Γ-point phonons, permittivity and Born charges with their ground state (9 atoms, 5×5×5 k-mesh, further k-points of its own for the field's response): 30 s on 16 vCPUs (AMD EPYC).", "r²SCAN DFPT Raman tensors and χ⁽²⁾ with their ground state (9 atoms, 4×4×4 k-mesh, 7×7×7 k-mesh for the density and further k-points of its own for the field's response): 2.8 min on 16 vCPUs (Intel Xeon).", "Together these used 53 vCPU-minutes."]}}